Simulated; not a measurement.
{"formula": "Sr2Pd3Sb2As", "space_group": "Immm", "property": "relaxed structure and formation energy", "method": {"name": "r²SCAN", "program": "dft", "known_error": "On compounds other than oxides and halides in our tests, it missed measured formation enthalpies by 0.06 eV per atom and volumes by 1.6% on average. Its competing phases and elements may have used any of our builds. Put on one zero, their energies agreed within 0.13 meV per atom in nine of ten, but about one magnetic run in fifty ended in another state."}, "notes": ["A learned potential took the relaxation's first steps, and DFT finished it. No distortion of lower symmetry was looked for, except any that an order of spins or orbitals brings, so the crystal may be unstable against one.", "The values with spin–orbit coupling rest on a further run, with no atom moved. All the others leave it out.", "The hull is built from a list of measured and predicted phases of these elements, in the same method. Most of those were relaxed by a learned potential and then loosely by DFT, which in a few left the potential's cell as it was.", "In our tests the cohesive energies of 22 transition metals missed by 0.4 eV per atom on average, and a compound carries its elements' errors in proportion.", "The states at the Fermi level are averaged over about 0.1 eV.", "A label such as Sr1 counts that element's sites, in the structure's order.", "Our list of phases has no other structure of this formula, so none was compared."], "structure": {"cell": {"a": 4.528, "b": 4.508, "c": 37.097}, "sites": [["Sr", "4i", 0, 0, 0.1746], ["Sr", "4j", 0.5, 0, 0.0733], ["Pd", "2a", 0, 0, 0], ["Pd", "2c", 0.5, 0.5, 0], ["Pd", "4j", 0.5, 0, 0.2508], ["Pd", "4j", 0.5, 0, 0.3876], ["Sb", "4i", 0, 0, 0.2876], ["Sb", "4j", 0.5, 0, 0.4587], ["As", "4i", 0, 0, 0.3613]], "relaxed_in": "r²SCAN", "before_relaxation": {"source": "a calculated one, made by putting other elements into a structure from the Materials Project or the Crystallography Open Database and relaxing it with the learned potential PET-OMat", "space_group": "Immm", "cell": {"a": 4.537, "b": 4.557, "c": 37.393}, "sites": [["Sr", "4i", 0, 0, 0.175], ["Sr", "4j", 0.5, 0, 0.0745], ["Pd", "2a", 0, 0, 0], ["Pd", "2c", 0.5, 0.5, 0], ["Pd", "4j", 0.5, 0, 0.2502], ["Pd", "4j", 0.5, 0, 0.3882], ["Sb", "4i", 0, 0, 0.2874], ["Sb", "4j", 0.5, 0, 0.4586], ["As", "4i", 0, 0, 0.3606]]}}, "values": {"formation_energy_eV_per_atom": -0.922, "energy_above_hull_meV_per_atom": 1, "cohesive_energy_eV_per_atom": 3.9, "band_gap_eV": 0.0, "states_at_fermi_level_per_eV_per_atom": 0.29, "unenhanced_sommerfeld_coefficient_mJ_per_K2_per_mol_of_atoms": 0.69, "density_g_per_cm3": 7.13, "volume_Å3_per_atom": 23.66, "magnetic_order": "none", "formation_energy_with_spin_orbit_eV_per_atom": -0.917, "band_gap_with_spin_orbit_eV": 0.0, "states_at_fermi_level_with_spin_orbit_per_eV_per_atom": 0.29, "dimensions_of_bonding": 3, "is_polar": false, "nearest_neighbours_Å": {"Pd–As": 2.46, "Pd–Sb": 2.64, "Sr–Pd": 3.22, "Sr–As": 3.31}, "neighbours": {"Sr1": "6 Pd (2 at 3.22, 2 at 3.57 and 2 at 3.62 Å), 4 As at 3.46 Å and 4 Sb at 3.49 Å", "Sr2": "2 As at 3.31 Å, 4 Sb at 3.41 Å and 8 Pd (4 at 3.51, 2 at 3.53 and 2 at 3.54 Å)", "Pd1 and Pd2": "4 Sb at 2.73 Å, 4 Pd at 3.19 Å and 4 Sr at 3.53 to 3.54 Å", "Pd3": "4 Sb (2 at 2.64 and 2 at 2.67 Å), 4 Pd at 3.20 Å and 4 Sr (2 at 3.57 and 2 at 3.62 Å)", "Pd4": "2 As at 2.46 Å, 1 Sb at 2.64 Å and 2 Sr at 3.22 Å", "Sb1": "4 Pd (2 at 2.64 and 2 at 2.67 Å), 1 As at 2.74 Å and 4 Sr at 3.49 Å", "Sb2": "5 Pd (1 at 2.64 and 4 at 2.73 Å), 1 Sb at 3.07 Å and 4 Sr at 3.41 Å", "As": "2 Pd at 2.46 Å (133° apart), 1 Sb at 2.74 Å and 6 Sr (2 at 3.31 and 4 at 3.46 Å)"}, "lowest_mixture_of_other_formulas": [{"formula": "SrPd2Sb2", "space_group": "P4/nmm", "share_of_atoms": 0.625, "formation_energy_eV_per_atom": -0.828, "structure_is_from": "the Materials Project"}, {"formula": "SrPdAs", "space_group": "I4_1md", "share_of_atoms": 0.375, "formation_energy_eV_per_atom": -1.082, "structure_is_from": "OQMD"}], "energy_above_that_mixture_meV_per_atom": 1}, "notes_on_the_results": {"notes": ["Through its 4 As, Sr1 shares edges with 6 Sr, and corners with 8 Sr (Sr–As–Sr 135 to 136°). Through its 2 As, Sr2 shares edges with 2 Sr, and corners with 6 Sr (Sr–As–Sr 86 to 136°). That count leaves out Pd and Sb.", "The formation energy is relative to fcc Sr (ferromagnetic in r²SCAN, unlike the real metal; the moments lower that metal by about 8 meV per Sr atom), fcc Pd (ferromagnetic in r²SCAN, unlike the real metal; the moments lower that metal by about 10 meV per Pd atom), rhombohedral Sb and black As (not its usual form).", "No lower state came from starting with parallel spins.", "Its electrons could fill whole bands, but these overlap the next by at least 1.89 eV."]}, "run_times": {"relaxation_and_ground_state": ["The learned potential PET-MAD, first guess at the structure, which DFT may not use (16 atoms): 12 s on 4 vCPUs (Intel Xeon).", "r²SCAN single point, 2 runs (16 atoms): 15 s (25 k-points, spin-polarised) and 15 s (81 k-points, light settings) on 4 vCPUs (AMD EPYC).", "r²SCAN single point, 3 runs (16 atoms): from 11 s (81 k-points, spin-polarised, light settings) to 15 s (256 k-points) on 16 vCPUs (AMD EPYC), summing to 40 s.", "r²SCAN relaxation (16 atoms, 128 k-points, 5 steps): 21 s on 16 vCPUs (AMD EPYC).", "r²SCAN single point with band energies (16 atoms, 144 k-points, bands at 139 k-points): 35 s on 16 vCPUs (AMD EPYC).", "r²SCAN single point with density of states (16 atoms, 49 k-points, 392-point k-mesh for the density of states): 14 s on 16 vCPUs (AMD EPYC).", "r²SCAN+SOC single point with density of states (16 atoms, 49 k-points, 392-point k-mesh for the density of states): 51 s on 16 vCPUs (AMD EPYC).", "Together these used 46 vCPU-minutes."]}}